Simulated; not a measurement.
{"formula": "Hf3Co6P5", "space_group": "Pmmn", "property": "plasma frequency and Fermi velocity", "method": {"name": "r²SCAN", "program": "The DFT code and BoltzTraP2 26.3.1", "known_error": "In our tests on 28 metals, its plasma frequencies missed the measured ones by 13% in the median and were mostly too high, most of all in the magnets Fe and FeSn, at 1.7 and 2.6 times the measured."}, "notes": ["BoltzTraP2 interpolated the bands from 725 irreducible k-points. The sums over the Fermi surface are at 300 K, without spin–orbit coupling. The plasma frequency is Drude's, unscreened. All electrons are taken to have one mean free path λ, which isn't calculated. Correlations that make electrons heavier are left out.", "These are the figures of the magnetic order that is given, and can change much with that order.", "The remaining notes are on the crystal's structure and ground state.", "r²SCAN puts the magnetic metals Cr, Fe and Co too low in energy beside many of their compounds, so one that has been made can seem unstable, most of all where that element is among its competing phases.", "r²SCAN can give a metal moments that are too large, or that the real one lacks, and can choose the wrong order."], "caution": "The crystal's structure or ground state is in some doubt; see the notes after the results.", "structure": {"origin_choice": 2, "cell": {"a": 3.583, "b": 11.179, "c": 8.841}, "sites": [["Hf", "2a", 0.25, 0.25, 0.24], ["Hf", "4e", 0.25, 0.5948, 0.2578], ["Co", "2b", 0.25, 0.75, 0.0184], ["Co", "2b", 0.25, 0.75, 0.5221], ["Co", "4e", 0.25, 0.0815, 0.4901], ["Co", "4e", 0.25, 0.5551, 0.9036], ["P", "2a", 0.25, 0.25, 0.6264], ["P", "4e", 0.25, 0.1317, 0.9703], ["P", "4e", 0.25, 0.5772, 0.6549]], "relaxed_in": "r²SCAN", "starting_structure": "a calculated one from the Alexandria database"}, "values": {"plasma_frequency_eV": 2.11, "rms_fermi_velocity_1e5_m_per_s": 2.11, "resistivity_times_mean_free_path_1e-16_ohm_m2": 26.2, "lowest_plasma_frequency_eV": 1.57, "highest_plasma_frequency_eV": 2.48, "resistivity_times_mean_free_path_along_best_axis_1e-16_ohm_m2": 20.6, "resistivity_times_mean_free_path_along_worst_axis_1e-16_ohm_m2": 41.2, "spin_polarisation_of_current_percent": -4}, "ground_state": {"method": "r²SCAN", "program": "dft", "energy_above_hull_meV_per_atom": 36, "magnetic_order": "ferrimagnetic", "kind_of_order_is_decided_in_this_method": false}, "notes_on_the_results": {"notes": ["The plasma frequency is 2.48 eV along a, 2.18 along b and 1.57 along c, with a root mean square of 2.11.", "The resistivity times λ is 20.6 × 10⁻¹⁶ Ω m² along a, 24.1 along b and 41.2 along c, with a harmonic mean of 26.2.", "The mean plasma frequency is 1.46 eV for the majority spin and 1.52 eV for the minority spin, which add in squares. In these sums the two spins have 0.30 and 0.19 states per eV and atom, with root-mean-square velocities of 1.87 and 2.44 × 10⁵ m/s. With one relaxation time, the current's spin polarisation is 4%, in favour of the minority spin.", "The remaining notes are on the crystal's structure and ground state.", "The magnetic order is undecided, since the lowest states are too close to rank with confidence."]}, "run_times": {"this_property": ["r²SCAN single point with band energies, 12 runs (28 atoms, 240 k-points, spin-polarised): from 2.1 min (bands at 50 k-points) to 4.5 min (bands at 242 k-points) on 16 vCPUs (Intel Xeon), summing to 41 min.", "BoltzTraP2, band interpolation and Boltzmann transport, 4 runs (28 atoms): from 4 s (25 bands, 280 irreducible k-points) to 8 s (26 bands, 725 irreducible k-points) on 4 vCPUs (Intel Xeon), summing to 24 s.", "Together these used 11 vCPU-hours."]}}